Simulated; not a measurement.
{"formula": "K4RhIr3S8", "space_group": "R-3m", "property": "relaxed structure and formation energy", "method": {"name": "r²SCAN", "program": "dft", "known_error": "On compounds other than oxides and halides in our tests, it missed measured formation enthalpies by 0.06 eV per atom and volumes by 1.6% on average. Its competing phases and elements may have used any of our builds. Put on one zero, their energies agreed within 0.13 meV per atom in nine of ten, but about one magnetic run in fifty ended in another state."}, "notes": ["A learned potential took the relaxation's first steps, and DFT finished it. No distortion of lower symmetry was looked for, except any that an order of spins or orbitals brings, so the crystal may be unstable against one.", "The values with spin–orbit coupling rest on a further run, with no atom moved. All the others leave it out.", "The hull is built from a list of measured and predicted phases of these elements, in the same method. Most of those were relaxed by a learned potential and then loosely by DFT, which in a few left the potential's cell as it was.", "In our tests the cohesive energies of 22 transition metals missed by 0.4 eV per atom on average, and a compound carries its elements' errors in proportion.", "A label such as K1 counts that element's sites, in the structure's order.", "The formation energy is relative to bcc K, fcc Rh, fcc Ir and orthorhombic S₈.", "Our list of phases has no other structure of this formula, so none was compared.", "The gap in r²SCAN is typically 20 to 30% too narrow, by our tests."], "caution": "Some of these results are doubtful; see the notes after them.", "structure": {"cell": {"a": 7.403, "c": 20.194}, "sites": [["K", "3a", 0, 0, 0], ["K", "9e", 0.5, 0, 0], ["Rh", "3b", 0, 0, 0.5], ["Ir", "9d", 0.5, 0, 0.5], ["S", "6c", 0, 0, 0.2222], ["S", "18h", 0.1663, 0.8337, 0.1108]], "relaxed_in": "r²SCAN", "before_relaxation": {"source": "a calculated one from the Alexandria database", "space_group": "R-3m", "cell": {"a": 7.48, "c": 20.185}, "sites": [["K", "3a", 0, 0, 0], ["K", "9e", 0.5, 0, 0], ["Rh", "3b", 0, 0, 0.5], ["Ir", "9d", 0.5, 0, 0.5], ["S", "6c", 0, 0, 0.2213], ["S", "18h", 0.1661, 0.8339, 0.1117]]}}, "values": {"formation_energy_eV_per_atom": -0.894, "energy_above_hull_meV_per_atom": 0, "cohesive_energy_eV_per_atom": 4.26, "band_gap_eV": 1.17, "density_g_per_cm3": 5.68, "volume_Å3_per_atom": 19.97, "magnetic_order": "none", "formation_energy_with_spin_orbit_eV_per_atom": -0.895, "band_gap_with_spin_orbit_eV": 1.14, "dimensions_of_bonding": 3, "is_polar": false, "nearest_neighbours_Å": {"Ir–S": 2.41, "Rh–S": 2.42, "K–S": 3.09}, "neighbours": {"K1": "6 S at 3.09 Å", "K2": "6 S at 3.10 Å", "Rh": "6 S at 2.42 Å [RhS₆ octahedron, angles 80 to 100°]", "Ir": "6 S at 2.41 Å [IrS₆ octahedron, angles 80 to 100°]", "S1": "3 Ir at 2.41 Å and 3 K at 3.10 Å", "S2": "2 Ir at 2.41 Å, 1 Rh at 2.42 Å and 3 K (1 at 3.09 and 2 at 3.10 Å)"}, "shortest_distances_of_other_pairs_Å": {"K–K": 3.7, "Rh–Ir": 3.7, "Ir–Ir": 3.7, "K–Rh": 3.99, "K–Ir": 3.99}, "lowest_mixture_of_other_formulas": [{"formula": "KIrS2", "space_group": "R-3m", "share_of_atoms": 0.75, "formation_energy_eV_per_atom": -0.877, "structure_is_from": "OQMD"}, {"formula": "KRhS2", "space_group": "R-3m", "share_of_atoms": 0.25, "formation_energy_eV_per_atom": -0.945, "structure_is_from": "Alexandria"}], "energy_above_that_mixture_meV_per_atom": 0}, "notes_on_the_results": {"notes": ["Through its 6 S, Rh shares edges with 6 Ir. Through its 6 S, Ir shares edges with 2 Rh and 4 Ir. That count leaves out K.", "No moments survive from a start with parallel spins.", "Whether the band gap is direct is left open, since the calculated cell is nearly 4 copies of a smaller one, whose bands it folds together."]}, "run_times": {"relaxation_and_ground_state": ["The learned potential PET-MAD, first guess at the structure, which DFT may not use (16 atoms): 18 s on 4 vCPUs (AMD EPYC).", "r²SCAN single point, 3 runs (16 atoms): from 7 s (25 k-points) to 15 s (5×5×5 k-mesh) on 4 vCPUs (Intel Xeon), summing to 36 s.", "r²SCAN relaxation (16 atoms, 3×3×3 k-mesh, 5 steps): 13 s on 4 vCPUs (Intel Xeon).", "r²SCAN single point with band energies, 2 runs (16 atoms, 3×3×3 k-mesh): 10 s (bands at 11 k-points) and 19 s (bands at 41 k-points) on 4 vCPUs (Intel Xeon).", "r²SCAN single point with band energies (16 atoms, 3×3×3 k-mesh, bands at 45 k-points): 13 s on 16 vCPUs (Intel Xeon).", "r²SCAN+SOC single point with band energies (16 atoms, 25 k-points, bands at 11 k-points): 10 s on 16 vCPUs (Intel Xeon).", "Together these used 13 vCPU-minutes."]}}